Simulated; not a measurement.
{"formula": "SrGaGeH", "space_group": "P3m1", "property": "piezoelectric response", "method": {"name": "r²SCAN, from the Berry phases and stresses of strained cells, the Born charges and the vibrations at Γ, at 0 K", "program": "dft", "known_error": "In our tests of r²SCAN on three crystals like wurtzite, d₃₃ was 2 to 20% from the measured one, and a soft crystal's coefficients, or those whose electrons' and atoms' parts largely cancel, can be much further off."}, "notes": ["The H nuclei's zero-point motion is left out, and can change the response greatly where a hydrogen bond is short or a group of atoms turns easily.", "The coefficients are the independent ones of one domain, in Voigt's notation, with x along a and y in the plane of a and b. e is for a held strain, and d for a free crystal. Both change sign in the inverted crystal."], "caution": "Some of these results are doubtful; see the notes after them.", "values": {"largest_longitudinal_e_C_per_m2": 0.2, "largest_longitudinal_d_pC_per_N": 1.8, "largest_shear_d_pC_per_N": 4.7, "size_of_hydrostatic_d_pC_per_N": 2.3, "largest_longitudinal_g_mV_m_per_N": 10.2, "largest_thickness_coupling_k2_percent": 0.2, "largest_shear_thickness_coupling_k2_percent": 0.6, "largest_clamped_film_e31f_C_per_m2": 0.36, "largest_harvesting_figure_GPa": 0.78, "e_C_per_m2": {"e15": 0.21, "e22": 0.19, "e31": -0.29, "e33": 0.02}, "d_pC_per_N": {"d15": 4.1, "d22": 1.1, "d31": -1.8, "d33": 1.3}, "elastic_constants_GPa": {"C11": 143, "C12": 31.8, "C13": 21.2, "C33": 73.6, "C44": 41.4, "C14": -15.4}}, "structure": {"cell": {"a": 4.212, "c": 4.993}, "sites": [["Sr", "1a", 0, 0, 0], ["Ga", "1b", "1/3", "2/3", 0.4447], ["Ge", "1c", "2/3", "1/3", 0.562], ["H", "1b", "1/3", "2/3", 0.0981]], "relaxed_in": "r²SCAN", "starting_structure": "a calculated one from the Materials Project"}, "ground_state": {"method": "r²SCAN", "program": "dft", "energy_above_hull_meV_per_atom": 0, "magnetic_order": "none"}, "notes_on_the_results": {"notes": ["The longitudinal e is largest in size along (x, y, z) = (0.00, 0.98, 0.20), at +0.20 C/m². Of that, −0.19 comes from the electrons with the atoms held, and +0.39 from the atoms' shifts, to which the vibration at 116 cm⁻¹ (62% Sr, 20% Ge and 19% Ga, by kinetic energy) gives +0.23.", "A plate's most nearly longitudinal thickness vibration has a coupling k² of up to 0.2%, with the plate's normal along (x, y, z) = (0.00, −1.00, 0.07). Along it, the static permittivity with the cell held is 19.8, and the stiffness against stretching is 139 GPa. A shear thickness vibration's k² is up to 0.6%, with the normal along a. Its motion is along (x, y, z) = (0.00, 0.84, −0.54), with an e of 0.27 C/m² in size and a stiffness at zero field of 65.4 GPa. The static permittivity along that normal is 19.8.", "In a film that its substrate holds in the plane, the transverse coefficient e₃₁,f, which is the charge on its faces for a stretch in the plane, is up to 0.36 C/m² in size, with the film's normal along (x, y, z) = (0.00, 0.52, 0.85). With that normal, e₃₁,f is −0.36 C/m² for a stretch along (x, y, z) = (1.00, 0.00, 0.00), against −0.21 for one across that. Of the −0.36, −0.16 comes from the electrons with the atoms held, and −0.20 from the atoms' shifts, to which the vibration at 116 cm⁻¹ (62% Sr, 20% Ge and 19% Ga, by kinetic energy) gives −0.11. The harvesting figure e₃₁,f²/ε is up to 0.78 GPa, with the normal along (x, y, z) = (0.00, 0.50, 0.87), where the film's relative permittivity is 18.8.", "In size, the largest longitudinal d is 1.8 pC/N, along (x, y, z) = (0.00, 0.85, 0.53). The largest voltage coefficient g of a plate with electrodes on its faces, which is d over the free crystal's permittivity, both along its normal, is 10.2 mV m/N, along (x, y, z) = (0.00, 0.83, 0.56). The largest shear coefficient of any cut is 4.7 pC/N in size, with the field along a, and the shear in a plane that contains the field. The hydrostatic coefficient, which is the polarisation that an equal pressure on all sides gives, is 2.3 pC/N in size. For a field along the polar axis, in whichever sense gives the larger result, the least of the three principal strain coefficients is −1.3 pC/N.", "A run warned that its k-mesh is coarse for the Berry phase, since the states at two neighbouring points overlap by only 0.77. So e and the figures that follow from it may be off, by an amount that we haven't tested.", "The remaining notes are on the crystal's structure and ground state.", "At its size, the gap in r²SCAN is typically 20 to 40% too narrow, by our tests, and can be under half the real one."]}, "run_times": {"this_property": ["r²SCAN DFPT Γ-point phonons, permittivity and Born charges with their ground state (4 atoms, 448 k-points, 1,089-point k-mesh for the density and further k-points of its own for the field's response): 49 s on 16 vCPUs (AMD EPYC).", "r²SCAN single point with Berry-phase polarisation, 5 runs (4 atoms, 1,089 k-points): 13 to 27 s each on 4 vCPUs (AMD EPYC), summing to 1.9 min.", "Together these used 21 vCPU-minutes."]}}